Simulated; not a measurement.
{"formula": "ZrSi2", "space_group": "Cmcm", "property": "dilute substitutional solute", "of": {"solute": "In"}, "method": {"name": "r²SCAN supercell, relaxed in a fixed cell and corrected for its strain", "program": "dft", "known_error": "In pure non-magnetic metals, plain r²SCAN missed 22 measured heats of solution by 0.13 eV on average and up to 0.5, 32 changes of volume by 0.6 Å³ and up to 3.8, with transition metals' the worst, and 18 bindings with a vacancy by 0.07 eV and up to 0.2, and all three heats at saturation were 0.3 to 0.7 eV too high; no compound was checked."}, "notes": ["One atom of In took the place of one of Si or Zr in a supercell of 54 atoms that repeats every 9.3 Å, and the atoms were relaxed in the fixed cell. Each of three unlike sites was calculated.", "No site between the atoms was calculated. Each relaxation kept its starting symmetry, so a lower form with less would have been missed. Zero-point motion and the entropy of vibrations are left out.", "An element's sites are numbered in the order in which the structure lists them."], "structure": {"cell": {"a": 3.687, "b": 14.87, "c": 3.666}, "sites": [["Zr", "4c", 0, 0.1059, 0.25], ["Si", "4c", 0, 0.4483, 0.25], ["Si", "4c", 0, 0.7497, 0.25]], "relaxed_in": "r²SCAN", "starting_structure": "a measured one from the Crystallography Open Database"}, "values": {"replaces": "Si", "site": ["Si", "4c", 0, 0.7497, 0.25], "heat_of_solution_from_its_element_eV": 0.57, "chemical_potential_of_the_replaced_atom_for_that_heat_from_its_element_eV": -0.01, "heat_of_solution_at_saturation_eV": 0.57, "change_of_volume_Å3_per_solute_atom": 8.0}, "ground_state": {"method": "r²SCAN", "program": "dft", "energy_above_hull_meV_per_atom": 0, "magnetic_order": "none"}, "notes_on_the_results": {"notes": ["Its heat of solution on Si2 is 0.57 eV, counted from tetragonal In (space group I4/mmm). That is for the growth of the host that favours the solute most, with a chemical potential, counted from the element at 0 K, of −0.01 eV for Si, in equilibrium with solid ZrSi from the Materials Project. It would be 1.20 eV on Si1 and 3.16 eV on Zr, in the growth that favours each. None of the compounds of In that were calculated would form first in that growth, so the heat at saturation is the same. The higher that is, the less dissolves.", "Relaxing moves the nearest atoms: 4 Si by 0.09 Å outwards on average; 4 Zr by 0.09 Å outwards on average. By the cell's stress and the host's bulk modulus, each atom of In would swell the crystal by 8.0 Å³, or 48% of a mean atom's volume. For the fixed cell's strain, 0.02 eV has been taken off its energy there. No moment was put on the solute."]}, "run_times": {"this_property": ["Choice of a supercell: 2 s on 16 vCPUs (Intel Xeon).", "r²SCAN single point, 3 runs (6 atoms, 1,728 k-points): 17 to 21 s each on 4 vCPUs (AMD EPYC), summing to 55 s.", "r²SCAN single point, 6 runs (54 atoms): from 29 s (16 k-points, spin-polarised) to 93 s (192 k-points) on 16 vCPUs (AMD EPYC), summing to 5.9 min.", "r²SCAN relaxation in a fixed cell, 6 runs (54 atoms, 16 k-points): from 19 s (4 steps) to 25 s (6 steps) on 16 vCPUs (AMD EPYC), summing to 2.3 min.", "Together these used 2.2 vCPU-hours.", "Its runs, timed or not, include those on the perfect crystal, but not any shared ones behind its elements' energies and its competing phases."]}}